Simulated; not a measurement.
{"formula": "Ca4Al6WO16", "space_group": "I-43m", "property": "the elastic constants, and the bulk, shear and Young's moduli", "method": {"name": "small strains, starting from the crystal as relaxed in RPBE", "program": "our DFT code", "run_in": "RPBE", "as_run": ["Our DFT code strained the relaxed crystal, in RPBE."], "in_general": "The cell is strained slightly along each independent direction, its atoms are relaxed, and the elastic constants are read from the stresses, in the ground state's own method and magnetic order. The moduli are Hill's means for a dense polycrystal at 0 K. They say how a perfect crystal gives at first, and nothing of when it yields or breaks. Our DFT code, VASP or ABINIT gives the forces and stresses, and our own scripts fit the constants to them. Outside our DFT code they also relax the atoms, and they correct VASP's stress for its cutoff."}, "notes": ["Our DFT code strained the relaxed crystal, in RPBE."], "values": {"bulk_modulus_in_GPa": 77, "shear_modulus_in_GPa": 35, "Young's_modulus_in_GPa": 91}, "structure": {"cell": {"a": 9.544}, "sites": [["Ca", "8c", 0.2468, 0.2468, 0.2468], ["Al", "12d", 0.25, 0.5, 0], ["W", "2a", 0, 0, 0], ["O", "8c", 0.1083, 0.1083, 0.1083], ["O", "24g", 0.1532, 0.1532, 0.5436]], "relaxed_in": "RPBE", "starting_structure": "a calculated one from the Materials Project"}, "notes_on_the_results": {"notes": ["Elastic constants in GPa (atoms relaxed under strains of about 1%): C₁₁ = 103, C₁₂ = 63.5, C₄₄ = 51.0.", "A polycrystal, by Hill's mean: bulk modulus 76.6 GPa, shear modulus 34.8 GPa, Young's modulus 90.6 GPa, Poisson's ratio 0.30."]}, "run_times": {"this_calculation": ["Our DFT code, RPBE relaxation in a fixed cell for the elastic constants, 2 runs (27 atoms, 4×4×4 k-mesh, 5 steps): 14 to 20 s each on 16 vCPUs (AMD EPYC).", "Our DFT code, RPBE relaxation in a fixed cell for the elastic constants (27 atoms, 4×4×4 k-mesh, 4 steps): 26 s on 4 vCPUs (AMD EPYC).", "Together these used 11 vCPU-minutes."]}}